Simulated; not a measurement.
{"title": "HF breaking the Ge–Ge chain bond of (*Ge)(*GeH)₂GeF, on Ge(110), with one H on each top Ge atom", "sort": "cleavage of a chain bond", "process": "chemical etching, by neutral molecules or atoms in a vacuum, with no ions, light or solvent", "equation": "(*Ge)(*GeH)₂GeF + HF(g) → (*Ge)(*GeH)GeF₂ + *GeH₂", "notation": "A star marks an atom that is bound to the rest of the solid, a dot a dangling bond, and (g) one molecule or atom in the gas.", "surface": "Ge(110), with one H on each top Ge atom. On the reacting Ge atom, F took the place of H.", "molecules": ["HF, hydrogen fluoride"], "series": [{"series": "A molecule breaks one of a surface atom's bonds (the proton's relay: none; the surface: Ge(110), with one H on each top Ge atom; the site: 1; the bond: to *GeH (a chain bond); the atom's end groups: F; the atom's bonds to the solid: 3)", "what_changes": "the etchant", "here": "HF"}, {"series": "A molecule breaks one of a surface atom's bonds (the etchant: HF; the surface: Ge(110), with one H on each top Ge atom; the site: 1; the bond: to *GeH (a chain bond); the atom's end groups: F; the atom's bonds to the solid: 3)", "what_changes": "the proton's relay", "here": "none"}, {"series": "A molecule breaks one of a surface atom's bonds (the etchant: HF; the proton's relay: none; the surface: Ge(110), with one H on each top Ge atom; the site: 1; the atom's end groups: F; the atom's bonds to the solid: 3; the kind of bond: one to the solid)", "what_changes": "the bond", "here": "to *GeH (a chain bond)"}, {"series": "A molecule breaks one of a surface atom's bonds (the etchant: HF; the proton's relay: none; the surface: Ge(110), with one H on each top Ge atom; the site: 1; the bond: to *GeH (a chain bond); the atom's bonds to the solid: 3)", "what_changes": "the atom's end groups", "here": "F"}, {"series": "A molecule breaks one of a surface atom's bonds (the etchant: HF; the proton's relay: none; the atom's end groups: F; the atom's bonds to the solid: 3; the kind of bond: one to the solid)", "what_changes": "the surface and its site, and where an atom has unlike bonds the one that breaks", "here": "Ge(110), with one H on each top Ge atom; site 1; (*Ge)(*GeH)₂GeF; bond to *GeH (a chain bond)"}, {"series": "A molecule breaks one of a surface atom's bonds (the etchant: HF; the proton's relay: none; the surface: Ge(110), with one H on each top Ge atom; the site: 1; the atom's end groups at first: F; the kind of bond: one to the solid; the earlier steps' gas: HF)", "what_changes": "the number of earlier steps on that atom, and where an atom has unlike bonds the one that breaks", "here": "0, (*Ge)(*GeH)₂GeF, bond to *GeH (a chain bond)"}, {"series": "A molecule breaks one of a surface atom's bonds (the etchant: HX; the proton's relay: none; the surface: Ge(110), with one H on each top Ge atom; the site: 1; the bond: to *GeH (a chain bond); the atom's end groups: X; the atom's bonds to the solid: 3)", "what_changes": "the halogen X", "here": "F"}], "method": {"slab": "The slab was cut from the bulk crystal, with 5 atomic layers and an H-capped back. The lowest layer and its H are held. For this record DFT relaxed all but the 24 held atoms of the slab's 84 (Ge₆₀H₂₃F), in a periodic cell of 12.00 by 11.31 Å at 90° (1.36 nm²) that is 27.5 Å high. The cell's sides and the held atoms' places were set beforehand, with our DFT code, another plane-wave PAW code.", "dft": "Plane-wave PAW DFT in VASP 6.6.1, with a cutoff of 500 eV, a 2×2 mesh of k-points shifted from Γ by 0.5 and 0.5 of a step, Gaussian smearing of 0.01 eV and a dipole correction. Each gas is one molecule in a box, at the same cutoff. The PAW datasets are VASP's F_GW_new, Ge_GW, Ge_d and H_GW, whose projectors are applied in real space on slabs. Of an element's two, the one with the d shell as valence is for its atoms in the bonds that the search named, those that leave, those bound to N, O or F before the step, and a gas's. Structures were converged on r²SCAN+rVV10's own forces, to 0.045 eV/Å unless a doubt says otherwise, by our optimiser, in which a learned potential only chooses the next point. Each energy is then a single point from a fresh start, with its total moment held at a whole number. Where a closed shell on a slab had orbitals that polarise easily, or a narrow gap, a start with opposed moments was tried too, and a triplet if that won, if the gap was narrow or, in r²SCAN+rVV10, if one atom had filled and empty levels close together. A molecule with a small gap was tried at other total moments. Other methods began from r²SCAN+rVV10's moments, and on a slab kept an open shell's total. The lowest state is given, and that search can miss a lower one. The values in HSE06-D3(BJ), rev-vdW-DF2 and RPBE are such single points on r²SCAN+rVV10's structures, and not those methods' own minima or saddles. RPBE has no dispersion term, so can put a state that dispersion binds, as it does a large adsorbed molecule, far too high. Short launches in RPBE start each run, seed its spins, and print the charges of r²SCAN+rVV10's orbitals, which they then hold still. Their energies and forces, of which VASP can warn, aren't used. HSE06's exact exchange is on VASP's coarser grid (PRECFOCK = Fast), which by an estimate puts about 1% of such cases off by 0.02 to 0.05 eV, or over 10% of a small value.", "search": "Paths were searched with the potential PET-MAD (PET-MAD-S 1.6, learned from r²SCAN without spin), with D3(BJ) added. From 2 choices of reacting atoms it relaxed 104 poses with the bonds half made, tried to climb from 10 of them to saddles, and drove the bonds from 10 other starts, and found 13 paths, repeats included. 2 of the lowest paths were then tried in DFT. The record gives one that runs downhill from the gas if there is one, and otherwise the lowest, preferring those without side reactions. Each saddle has a negative curvature in DFT, and was followed down on both sides. A lower path, or another reaction altogether, may exist. Any barrier between the gas and the path's start wasn't searched for in DFT. Beside those counts, a second search from 30 new starts, with another learned potential, offered DFT one further path. The path that is given came from it. The lowest product was also sought by a second search, from new starts.", "clusters": "A value “on a cluster” is the slab's in HSE06-D3(BJ), plus the named method's less HSE06-D3(BJ)'s on H14F2Ge6, which is cut from each structure around the reacting atoms, with H on its 10 cut bonds. A gas is its own cluster. Those runs are PySCF's, all-electron and scalar-relativistic (X2C), with density fitting and no counterpoise correction. The functionals are in x2c-TZVPPall with added diffuse functions, and the VV10 and rVV10 terms are evaluated on densities that were converged without them. Whatever the cluster leaves out, such as most of a molecule's binding by dispersion, stays the hybrid's. As a test of the cut, the change from r²SCAN+rVV10 to HSE06-D3(BJ) in the barrier differs by 0.03 eV between cluster and slab, or 2% of that value. In six steps of deposition, ωB97M-V's values on a cluster lay a mean 0.07 eV (6%) from its values on the whole slab in our DFT code, mostly binding more, and 0.19 eV (25%) for one adsorption.", "zero_point_terms": "They are harmonic, from the vibrations of 12 atoms at and around the reacting bonds, with all the others held. DFT's are from central differences of 0.03 Å, which soften the turning of an X–H, so that a free H₂'s or HF's reads up to about 200i cm⁻¹. "}, "known_errors": ["Where 17 saddles from the same search were set against experiments, mostly for small molecules on silicon and metals, r²SCAN+rVV10's energy from the gas was off by 0.38 eV on average (70% of their mean size), and too low in 16. Against seven measured activation energies of eliminations from silanes, halodisilanes and germanes in the gas, r²SCAN+rVV10 with zero-point terms was off by 0.18 eV on average (8%), and missed our mark on the changes between like reactions (0.28 eV off, or about 100% of their mean size). On those molecules ωB97M-V (7%) and CCSD(T) (5%) met our marks. The highest step of one atom's removal didn't predict the measured activation energies of eight whole etches of Si and SiO₂, and missed our mark. Three of those, all by halogens or their atoms, had a stage for which no path to a stable product was found, and the other five were off by 0.8 eV on average (about 80%). These checks, and any counts of repeated searches, are from calculations in our DFT code, another code. The quickest 26 of 28 steps that were searched afresh in both codes had the same sort of outcome, though in one a search found only a part of the path. Their r²SCAN+rVV10 barriers and other energies differed by a mean 0.018 eV (under 2%), and by at most 0.05 eV but for two reaction energies (0.13 and 0.28 eV), whose searches probably found different products. The other 2 weren't compared.", "In a random 44 steps with a whole barrier, a harder search from another seed moved that by a mean 0.04 eV (3%), and lowered no highest saddle by over 0.05 eV, but in two it found only a barrier 0.3 or 0.5 eV (5 or 48%) higher. Of eight with a partial or stray path, it lowered one by 1.05 eV (75% of those barriers' mean). Of 11 with no barrier, it gave a saddle in one. ", "Energies are electronic ones, extrapolated to no smearing, with no zero-point, thermal or entropy terms and no spin–orbit coupling. They hold for this slab and coverage, and the slab's size wasn't varied for this case."], "reacting_bonds": {"mechanism_searched": "The reacting Ge atom gains F, and the Ge atom from which it parts gains H.", "site_and_mechanism": "directly", "bonds_to_form": ["Ge49–F85", "Ge55–H86"], "bonds_to_break": ["F85–H86", "Ge49–Ge55"]}, "outcome": "One saddle was found on the path.", "values": [{"quantity": "barrier", "definition": "The energy of the saddle less that of the adsorbed complex. The path itself starts 0.32 eV above the latter, and no barrier between those two was calculated.", "eV": {"r²SCAN+rVV10": 1.99, "HSE06-D3(BJ)": 2.22, "rev-vdW-DF2": 1.93, "RPBE": 2.19, "ωB97M-V on a cluster": 2.27}, "agreement": "The slab's 3 methods with dispersion span 0.29 eV, or 15% of r²SCAN+rVV10's value.", "zero_point_term_to_add_eV": {"r²SCAN+rVV10": -0.15}}, {"quantity": "saddle's energy from the gas", "definition": "The energy of the saddle less that of the reactants apart. It's negative where the saddle lies below the gas's level.", "eV": {"r²SCAN+rVV10": 1.54, "HSE06-D3(BJ)": 1.81, "rev-vdW-DF2": 1.51, "RPBE": 1.97, "ωB97M-V on a cluster": 1.86}, "agreement": "The slab's 3 methods with dispersion agree on the sign, and span 0.30 eV, or 19% of r²SCAN+rVV10's value. RPBE, without dispersion, has the same sign as r²SCAN+rVV10.", "zero_point_term_to_add_eV": {"r²SCAN+rVV10": -0.08}}, {"quantity": "reverse barrier", "definition": "The energy of the saddle less that of the path's end.", "eV": {"r²SCAN+rVV10": 1.18, "HSE06-D3(BJ)": 1.25, "rev-vdW-DF2": 1.03, "RPBE": 1.01, "ωB97M-V on a cluster": 1.46}, "agreement": "The slab's 3 methods with dispersion span 0.22 eV, or 19% of r²SCAN+rVV10's value.", "zero_point_term_to_add_eV": {"r²SCAN+rVV10": -0.09}}, {"quantity": "adsorption energy", "definition": "The energy of the adsorbed complex less that of the reactants apart. It's negative where the gas binds, before it reacts. Only places near the reacting sites were searched.", "eV": {"r²SCAN+rVV10": -0.45, "HSE06-D3(BJ)": -0.41, "rev-vdW-DF2": -0.42, "RPBE": -0.22, "ωB97M-V on a cluster": -0.41}, "agreement": "The slab's 3 methods with dispersion agree on the sign, and span 0.04 eV, or 9% of r²SCAN+rVV10's value. RPBE, without dispersion, has the same sign as r²SCAN+rVV10.", "zero_point_term_to_add_eV": {"r²SCAN+rVV10": 0.07}}, {"quantity": "reaction energy", "definition": "The energy of the path's end less that of the reactants apart. It's negative where the step releases energy. The product is the minimum in which this path ends, and may not be the lowest.", "eV": {"r²SCAN+rVV10": 0.36, "HSE06-D3(BJ)": 0.56, "rev-vdW-DF2": 0.47, "RPBE": 0.96, "ωB97M-V on a cluster": 0.4}, "agreement": "The slab's 3 methods with dispersion agree on the sign, and span 0.20 eV, or 56% of r²SCAN+rVV10's value. RPBE, without dispersion, has the same sign as r²SCAN+rVV10.", "zero_point_term_to_add_eV": {"r²SCAN+rVV10": 0.01}}], "rate_constants": {"about": "log₁₀ of rates in s⁻¹ over one saddle at one site, by harmonic transition-state theory. Each takes its method's energies, and r²SCAN+rVV10's quantum vibrations of the atoms that the zero-point terms cover, with those under 50 cm⁻¹ raised to that. The spread is that of the methods with dispersion. It isn't the whole error, since tunnelling, other paths, anharmonic motion and the other atoms' entropy are left out. None is given where a barrier is too low for the theory, or from a molecule that the method binds by under 3kT. They haven't been checked against measurements, and aren't rates of growth or etching.", "tables": [{"of": "From the gas over the saddle. It's for a free site and an ideal gas at 1 Torr, and holds while adsorbed molecules mostly desorb again. None is given where they would mostly fill the site.", "rates": [{"celsius": 25, "log10_per_second": {"r²SCAN+rVV10": -21.4, "HSE06-D3(BJ)": -26.1, "rev-vdW-DF2": -20.9, "RPBE": -28.7, "ωB97M-V on a cluster": -26.9}, "spread_in_decades": 6.0}, {"celsius": 250, "log10_per_second": {"r²SCAN+rVV10": -10.9, "HSE06-D3(BJ)": -13.5, "rev-vdW-DF2": -10.6, "RPBE": -15.1, "ωB97M-V on a cluster": -14.0}, "spread_in_decades": 3.4}, {"celsius": 600, "log10_per_second": {"r²SCAN+rVV10": -5.2, "HSE06-D3(BJ)": -6.8, "rev-vdW-DF2": -5.0, "RPBE": -7.7, "ωB97M-V on a cluster": -7.0}, "spread_in_decades": 2.0}]}, {"of": "From the adsorbed complex over the saddle. The molecule can desorb instead, so this doesn't rank gases by how readily they react.", "rates": [{"celsius": 25, "log10_per_second": {"r²SCAN+rVV10": -19.2, "HSE06-D3(BJ)": -23.1, "rev-vdW-DF2": -18.1, "RPBE": -22.6, "ωB97M-V on a cluster": -24.0}, "spread_in_decades": 5.9}, {"celsius": 250, "log10_per_second": {"r²SCAN+rVV10": -5.8, "HSE06-D3(BJ)": -8.0, "rev-vdW-DF2": -5.2, "RPBE": -7.7, "ωB97M-V on a cluster": -8.5}, "spread_in_decades": 3.3}, {"celsius": 600, "log10_per_second": {"r²SCAN+rVV10": 1.4, "HSE06-D3(BJ)": 0.1, "rev-vdW-DF2": 1.8, "RPBE": null, "ωB97M-V on a cluster": -0.2}, "spread_in_decades": 2.0}]}, {"of": "Backwards from the path's end over the saddle.", "rates": [{"celsius": 25, "log10_per_second": {"r²SCAN+rVV10": -5.9, "HSE06-D3(BJ)": -7.1, "rev-vdW-DF2": -3.5, "RPBE": -3.1, "ωB97M-V on a cluster": -10.7}, "spread_in_decades": 7.2}, {"celsius": 250, "log10_per_second": {"r²SCAN+rVV10": 2.1, "HSE06-D3(BJ)": 1.5, "rev-vdW-DF2": 3.5, "RPBE": 3.8, "ωB97M-V on a cluster": -0.6}, "spread_in_decades": 4.1}, {"celsius": 600, "log10_per_second": {"r²SCAN+rVV10": 6.5, "HSE06-D3(BJ)": 6.1, "rev-vdW-DF2": 7.3, "RPBE": 7.4, "ωB97M-V on a cluster": 4.8}, "spread_in_decades": 2.5}]}]}, "notes": ["A separate search over sites and conformers found no product of this equation alone that lies more than 0.05 eV below this path's."], "states": {"about": "All of these are r²SCAN+rVV10's, unless a key names another method. An atom's number is its place in the cell, and a bonded neighbour is any atom within about 1.3 times the sum of the covalent radii, which at a saddle can be a mere contact. Energies count from the surface before the step, with any arriving gas far away. An imaginary wavenumber is from DFT's curvature along a direction that the optimiser's model gave, so its size is roughly a lower limit. Stiff vibrations are the harmonic ones above 1300 cm⁻¹, of the atoms around the reacting bonds alone. A slab's gap and edges are those of the whole thin slab at its k-points, surface states and underside included, so they aren't the material's own. Those points omit Γ, so they can overstate even the slab's gap, and serve only to compare states. Where a molecule has no bound empty level, its LUMO is a state of its box. The dipole is the whole cell's, and is positive where its positive end is on top. Bader's charges are left out where their basins were doubtful, and on a slab with covalent bonds between like atoms, where their signs can mislead. Hirshfeld's are on another scale, and are usually several times smaller. ", "in_order": [{"state": "the surface before the step", "is": "a minimum", "lengths_Å": {"Ge49–Ge55": 2.44}, "stiff_vibrations_per_cm": [2047, 2050, 2074], "bonded_neighbours_Å": {"Ge49": "F84 1.78, Ge57 2.44, Ge55 2.44, Ge45 2.44", "Ge55": "H78 1.54, Ge53 2.43, Ge49 2.44, Ge38 2.44"}, "hirshfeld_charges_e": {"Ge49": 0.18, "Ge55": 0.06}, "gap_eV": {"r²SCAN+rVV10": 2.13, "HSE06-D3(BJ)": 2.48}, "band_edges_from_the_vacuum_eV": {"r²SCAN+rVV10": {"highest_filled": -5.18, "lowest_empty": -3.05}, "HSE06-D3(BJ)": {"highest_filled": -5.36, "lowest_empty": -2.88}}, "dipole_e_Å": -0.17}, {"state": "the arriving gas", "is": "a molecule of HF", "lengths_Å": {"F85–H86": 0.92}, "stiff_vibrations_per_cm": [4055], "bonded_neighbours_Å": {"F85": "H86 0.92", "H86": "F85 0.92"}, "hirshfeld_charges_e": {"F85": -0.22, "H86": 0.22}, "homo_lumo_gap_eV": {"r²SCAN+rVV10": 9.72, "HSE06-D3(BJ)": 10.73}}, {"state": "the adsorbed complex", "is": "a minimum off the path, the lowest that was found with the gas whole, which may lie at another site", "energy_eV": -0.45, "lengths_Å": {"F85–H86": 0.94, "H86–F84": 1.6, "F85–F84": 2.53}, "stiff_vibrations_per_cm": [2054, 2067, 2078, 3555], "bonded_neighbours_Å": {"F84": "Ge49 1.82", "F85": "H86 0.94", "H86": "F85 0.94"}, "hirshfeld_charges_e": {"F84": -0.2, "F85": -0.23, "H86": 0.12}, "gap_eV": {"r²SCAN+rVV10": 2.1, "HSE06-D3(BJ)": 2.45}, "dipole_e_Å": -0.4}, {"state": "the path's start", "is": "a minimum", "energy_eV": -0.14, "lengths_Å": {"Ge49–F85": 3.75, "Ge55–H86": 2.82, "F85–H86": 0.93, "Ge49–Ge55": 2.44}}, {"state": "the saddle", "is": "a saddle", "energy_eV": 1.54, "lengths_Å": {"Ge49–F85": 2.0, "Ge55–H86": 1.81, "F85–H86": 1.14, "Ge49–Ge55": 3.04}, "angles_deg": {"H86–F85–Ge49": 79, "Ge55–Ge49–F85": 68, "F85–H86–Ge55": 168, "Ge49–Ge55–H86": 43}, "imaginary_wavenumber_per_cm": 674, "stiff_vibrations_per_cm": [1996, 2061, 2069], "bonded_neighbours_Å": {"Ge49": "F84 1.79, F85 2.00, Ge57 2.42, Ge45 2.48, Ge55 3.04", "Ge55": "H78 1.55, H86 1.81, Ge53 2.43, Ge38 2.43, Ge49 3.04", "F85": "H86 1.14, Ge49 2.00", "H86": "F85 1.14, Ge55 1.81"}, "hirshfeld_charges_e": {"Ge49": 0.28, "Ge55": 0.01, "F85": -0.14, "H86": 0.04}, "gap_eV": {"r²SCAN+rVV10": 1.8, "HSE06-D3(BJ)": 2.18}, "dipole_e_Å": -0.21}, {"state": "the path's end", "is": "a minimum", "energy_eV": 0.36, "lengths_Å": {"Ge49–F85": 1.76, "Ge55–H86": 1.53, "F85–H86": 2.35, "Ge49–Ge55": 3.54}, "stiff_vibrations_per_cm": [2060, 2079, 2092, 2093], "bonded_neighbours_Å": {"Ge49": "F85 1.76, F84 1.77, Ge57 2.45, Ge45 2.45", "Ge55": "H86 1.53, H78 1.54, Ge38 2.41, Ge53 2.43", "F85": "Ge49 1.76", "H86": "Ge55 1.53"}, "hirshfeld_charges_e": {"Ge49": 0.33, "Ge55": 0.11, "F85": -0.23, "H86": -0.07}, "gap_eV": {"r²SCAN+rVV10": 2.05, "HSE06-D3(BJ)": 2.41}, "dipole_e_Å": -0.23}]}, "structures": {"about": "Positions in Å of the reacting groups and the atoms that hold them, with the vacuum along +z. The minima and saddles are r²SCAN+rVV10's. The slab is periodic in its plane, so two bonded atoms may be printed a cell apart.", "the path's start": "Ge38 4.00 4.26 13.23; Ge45 6.00 -0.02 13.21; Ge49 6.01 1.48 15.14; Ge53 1.98 1.40 15.21; Ge55 3.96 2.80 15.19; Ge57 8.04 2.83 15.23; H78 3.92 3.70 16.45; F84 5.98 0.39 16.55; F85 5.93 3.73 18.14; H86 5.18 3.61 17.60", "the saddle": "Ge38 4.01 4.22 13.23; Ge45 5.96 -0.06 13.22; Ge49 6.42 1.24 15.27; Ge53 2.00 1.48 15.19; Ge55 3.91 2.97 15.31; Ge57 8.13 2.95 15.23; H78 3.45 4.08 16.29; F84 7.42 -0.03 16.04; F85 5.41 1.08 17.00; H86 4.81 1.89 16.47", "the path's end": "Ge38 3.95 4.31 13.16; Ge45 6.01 -0.10 13.21; Ge49 6.47 1.02 15.34; Ge53 2.07 1.44 15.23; Ge55 3.70 3.23 15.30; Ge57 8.06 2.88 15.27; H78 3.08 4.28 16.24; F84 7.57 -0.12 16.14; F85 5.17 0.75 16.50; H86 5.11 3.01 15.86"}, "run_times": ["search for the step's paths with the learned potential PET-MAD and D3(BJ) (86 atoms): 1,604 s on 16 vCPUs (AMD EPYC).", "starts for a second search with the learned potential PET-MAD and D3(BJ) (86 atoms): 237 s on 8 vCPUs (AMD EPYC).", "searches for saddles and their ends with a learned potential, and not DFT (86 atoms): 39 s on one shared H100.", "single points on a second search's paths with the learned potential PET-MAD and D3(BJ) (86 atoms): 52 s on 4 vCPUs (AMD EPYC).", "search for the lowest product with the learned potential PET-MAD and D3(BJ) (86 atoms): 179 s on 16 vCPUs (Intel Xeon).", "first guesses at the step's saddles with the learned potential PET-MAD and D3(BJ) (86 atoms): 375 s on 16 vCPUs (AMD EPYC).", "relaxations with a learned potential, and not DFT (86 atoms): 48 s on one shared H100.", "checks of the proposed structures with the learned potential PET-MAD and D3(BJ) (86 atoms): 34 s on 8 vCPUs (Intel Xeon).", "single points of a molecule or a capped cluster in HSE06-D3(BJ), ωB97M-V, r²SCAN+rVV10, in a triple-zeta basis, in PySCF, 4 runs (20 to 22 atoms): 252 to 790 s each on 16 vCPUs (AMD EPYC).", "single points of a molecule or a capped cluster in HSE06-D3(BJ), ωB97M-V, r²SCAN+rVV10, in a triple-zeta basis, in PySCF (2 atoms): 10 s on 8 vCPUs (AMD EPYC)."]}